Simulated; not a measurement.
{"formula": "MgSiO3", "space_group": "R-3", "property": "the elastic constants, and the bulk, shear and Young's moduli", "method": {"name": "small strains, starting from the crystal as relaxed in vdW-DF-cx", "program": "VASP 6.6.1", "run_in": "vdW-DF-cx", "as_run": ["VASP strained the relaxed crystal, in vdW-DF-cx."], "in_general": "The cell is strained slightly along each independent direction, its atoms are relaxed, and the elastic constants are read from the stresses, in the ground state's own method and magnetic order. The moduli are Hill's means for a dense polycrystal at 0 K. They say how a perfect crystal gives at first, and nothing of when it yields or breaks. Our DFT code, VASP or ABINIT gives the forces and stresses, and our own scripts fit the constants to them. Outside our DFT code they also relax the atoms, and they correct VASP's stress for its cutoff."}, "notes": ["VASP strained the relaxed crystal, in vdW-DF-cx."], "values": {"bulk_modulus_in_GPa": 197, "shear_modulus_in_GPa": 124, "Young's_modulus_in_GPa": 308}, "structure": {"cell": {"a": 4.761, "c": 13.616}, "sites": [["Mg", "6c", 0, 0, 0.1397], ["Si", "6c", 0, 0, 0.3423], ["O", "18f", 0.0116, 0.3811, 0.9261]], "relaxed_in": "vdW-DF-cx", "starting_structure": "a calculated one from the Materials Project"}, "notes_on_the_results": {"notes": ["Elastic constants in GPa (atoms relaxed under strains of about 1%, x along a and y in the plane of a and b): C₁₁ = 431, C₁₂ = 143, C₁₃ = 75.8, C₃₃ = 344, C₄₄ = 102, C₁₄ = 16.0, C₁₅ = 26.1.", "A polycrystal, by Hill's mean: bulk modulus 197 GPa, shear modulus 124 GPa, Young's modulus 308 GPa, Poisson's ratio 0.24."]}, "run_times": {"this_calculation": ["The learned potential PET-OMat, finite-difference Hessian to precondition DFT's relaxation, 4 runs (10 atoms): 10 s each on 4 vCPUs (Intel Xeon), summing to 40 s.", "VASP, vdW-DF-cx relaxation in a fixed cell for the elastic constants, 4 runs (10 atoms, 6×6×6 k-mesh): from 2.4 min (2 steps) to 4.7 min (3 steps) on 16 vCPUs (AMD EPYC), summing to 13 min.", "Together these used 3.6 vCPU-hours."]}}